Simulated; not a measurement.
{"formula": "La4PtPS2", "space_group": "P2/m", "property": "optical response and colour of a metal", "method": {"name": "r²SCAN+rVV10", "program": "dft", "known_error": "In our tests on 21 metals, its reflectance near 633 nm missed the measured one by 4 percentage points in the median, but by 19 to 28 in copper, TiN and AuAl₂, and in an earlier test by 38 in VN."}, "notes": ["The spectrum is that of independent particles, without local fields or spin–orbit coupling. The free electrons' damping isn't calculated, but taken as 0.1 eV. The transitions between bands are smeared by 0.1 eV, and their lifetimes, which would smooth peaks and dips, are left out.", "A reflectance is a flat surface's at normal incidence, and the colour is that of its mirror reflection in daylight. They and ε are means over polarisations. The film is free-standing and has that mean ε, and the sunlight is AM1.5G. The sphere is far smaller than the wavelength, and a value for a range is a mean over photon energy. The dip is the lowest clear local minimum from 390 to 750 nm, and its place is only rough.", "r²SCAN+rVV10 misplaces the f levels of La, so the transitions from or to them are unreliable.", "The lowest plasmon is taken as the first energy at which ε₁ rises through zero with an ε₂ under 2, or under 5 if that zero is sharp. The strongest peak of energy loss can lie far higher. Over 8 eV ε₁ often grazes zero, so the plasmon can be many eV wide, and another zero could have counted. Its energy hasn't been tested against measurement."], "structure": {"cell": {"a": 7.322, "b": 4.177, "c": 7.346, "beta": 109.24}, "sites": [["La", "2m", 0.2495, 0, 0.7456], ["La", "2n", 0.2464, 0.5, 0.2493], ["Pt", "1a", 0, 0, 0], ["P", "1f", 0, 0.5, 0.5], ["S", "1e", 0.5, 0.5, 0], ["S", "1g", 0.5, 0, 0.5]], "relaxed_in": "r²SCAN+rVV10", "starting_structure": "a calculated one from the Alexandria database"}, "values": {"unscreened_plasma_energy_of_free_electrons_eV": 2.25, "least_unscreened_plasma_energy_over_polarisations_eV": 1.75, "polarisation_of_plasmon_and_onset": "in the direction in which the crystal conducts best", "lowest_plasmon_eV": 11.76, "interband_onset_eV": null, "reflectance_percent": {"450 nm": 25, "550 nm": 22, "633 nm": 18, "650 nm": 20}, "permittivity_at_633_nm": {"ε1": 2.6, "ε2": 3.4}, "dip_in_reflectance": {"wavelength_nm": 600, "reflectance_percent": 17}, "interband_ε2": {"0.5 eV": 38, "0.75 eV": 23, "1 eV": 14, "1.25 eV": 9.1, "1.5 eV": 7.6, "2 eV": 3.1, "3 eV": 4.6, "5 eV": 6.9}, "colour_CIELAB": {"L*": 53, "a*": -5, "b*": -7, "C*": 9}, "sunlight_absorbed_by_an_opaque_piece_percent": 63, "daylight_through_a_10_nm_film_percent": 66, "width_of_hyperbolic_range_eV": 0.0, "absorption_of_a_small_sphere_in_water_um2_per_um3": {"400 to 700 nm": 11, "700 to 1350 nm": 15}, "mean_interband_ε2_from_800_to_2500_nm": 16}, "ground_state": {"method": "r²SCAN+rVV10", "program": "dft", "energy_above_hull_meV_per_atom": 86, "magnetic_order": "none"}, "notes_on_the_results": {"notes": ["The free electrons' plasma energy is 2.25 eV (2.6 along b, 2.3 at 54° from c and 1.7 at 35° from a). The plasmon is given for light polarised in the direction in which the crystal conducts best. That polarisation's ε₁ first rises through zero at 1.66 eV, but with an ε₂ of 4.1 that is too damped to count as a plasmon. With such a loss a zero counts only if its width is under a fifth of its energy, and this one's width is 0.59 eV. The lowest zero that is sharp, or has little loss, is the plasmon at 11.76 eV.", "Up to 8 eV, the mean ε₂ of the transitions between bands has local peaks of 10 at 4.4 eV and 8.4 at 5.6 eV. For light polarised in the direction in which the crystal conducts best, the ε₂ of the transitions between bands is already over 1 at 0.3 eV, the lowest energy that is looked at, so no onset is given. A clear window, in which it stays under 1 just above the plasmon, is looked for only where the plasmon lies under 5 eV.", "At 633 nm, depending on the polarisation, the reflectance runs from 16 to 20%, a contrast of 4 points.", "Between 0.5 and 5 eV, a small sphere of it in water absorbs with its most prominent peak at 1.62 eV, where its cross-section for each volume is 21 μm² per μm³ and ε is −0.61 + 4.6i for the polarisation that absorbs most. By 5 eV that cross-section has risen further, to 50. The sphere's plasmon needs ε₁ near −3.5 and a small ε₂.", "From 0.99 eV to 1.66 eV, ε₁ is negative for one polarisation and positive for another, and that is the widest of several such stretches. But to count as hyperbolic it has to be larger in size than ε₂ in both, and no such range is 0.05 eV wide. Within that stretch it comes nearest at 1.58 eV, where ε is −1.1 + 5.2i along b and 1.6 + 7.4i nearly perpendicular to the ab plane."]}, "run_times": {"this_property": ["r²SCAN+rVV10 single point with independent-particle optics (8 atoms, 294 k-points, 147-point k-mesh for the optics, 152 bands, k·p interpolation between the k-points): 38 s on 16 vCPUs (AMD EPYC)."]}}